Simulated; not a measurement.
{"formula": "K2AgInF6", "space_group": "R-3", "property": "band gap", "method": {"name": "HSE06, without phonons or spin–orbit coupling, but for the values that name the coupling", "program": "dft", "known_error": "In our tests on 80 compounds of Cu or Ag, HSE06 missed the measured gap by 0.35 eV on average, and was usually too narrow."}, "notes": ["Coordinates of k are in the reciprocal axes of the conventional cell."], "structure": {"cell": {"a": 6.299, "c": 14.547}, "sites": [["K", "6c", 0, 0, 0.2542], ["Ag", "3a", 0, 0, 0], ["In", "3b", 0, 0, 0.5], ["F", "18f", 0.0362, 0.4354, 0.2487]], "relaxed_in": "r²SCAN", "starting_structure": "a calculated one from the Open Quantum Materials Database"}, "values": {"band_gap_eV": 3.96, "gap_type": "direct", "valence_top_at": "Γ", "conduction_bottom_at": "Γ", "least_direct_gap_eV": 3.96, "band_gap_with_spin_orbit_eV": 3.88}, "ground_state": {"method": "r²SCAN", "program": "dft", "energy_above_hull_meV_per_atom": 14, "band_gap_eV": 2.53, "magnetic_order": "none"}, "notes_on_the_results": {"notes": ["The valence bands are as high at the zone-boundary point k = (0, 0.5, 1), to within 0.01 eV.", "The gap with spin–orbit coupling is HSE06's, less the 0.08 eV that the coupling takes from the gap in r²SCAN on this structure."]}, "run_times": {"this_property": ["HSE06 single point (10 atoms, 4×4×4 k-mesh): 9 s on 16 vCPUs (Intel Xeon).", "r²SCAN+SOC single point with band energies (10 atoms, 4×4×4 k-mesh, with a search for the band edges over many further k-points): 6 s on 16 vCPUs (AMD EPYC).", "Together these used 4.0 vCPU-minutes.", "Of these, the runs added for a study of the band edges with spin–orbit coupling (methods run: r²SCAN+SOC) used 96 vCPU-seconds.", "A calculation may also rest on runs that weren't added for it."]}}